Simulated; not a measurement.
{"formula": "Ag2BiO3", "space_group": "Pnn2", "property": "point defect", "of": {"defect": "O vacancy", "site": ["O", "4c", 0.1085, 0.7139, 0.5075]}, "method": {"name": "HSE06 supercell at one k-point, with the atoms held where r²SCAN left them after a search in PBEsol, and corrected for its size", "program": "VASP 6.6.1, with our DFT code for the band gap and the permittivities, and pydefect 0.10.1 for the correction", "known_error": "Seven anion vacancies' levels were 0.5 eV from measured ones on average."}, "notes": ["The remaining notes are on the crystal's structure and ground state.", "r²SCAN puts Cu's and Ag's filled d levels too high, so such a compound's gap is typically 0.8 to 1.5 eV too narrow, and can close."], "caution": "Some of these results are doubtful; see the notes after them.", "values": {"host_band_gap_eV": 1.58, "stable_charges": null, "transition_levels": [{"charges": "0/-2", "above_valence_band_eV": null, "below_conduction_band_eV": null}]}, "structure": {"cell": {"a": 6.041, "b": 6.302, "c": 9.595}, "sites": [["Ag", "4c", 0.0278, 0.2532, 0], ["Ag", "4c", 0.2467, 0.0011, 0.2569], ["Bi", "2a", 0, 0, 0.6459], ["Bi", "2b", 0, 0.5, 0.3554], ["O", "4c", 0.1085, 0.7139, 0.5075], ["O", "4c", 0.1738, 0.6844, 0.1968], ["O", "4c", 0.1969, 0.8214, 0.8186]], "relaxed_in": "r²SCAN", "starting_structure": "a measured one from the Crystallography Open Database"}, "ground_state": {"method": "r²SCAN", "program": "our DFT code", "energy_above_hull_meV_per_atom": 0, "magnetic_order": "none"}, "notes_on_the_results": {"notes": ["Charges from +2 to −2 were calculated, in a supercell of 96 atoms whose images lie 12.1 Å apart. There, at one mean-value k-point, away from Γ, VASP relaxed 16 defect structures with PBEsol, and then, with r²SCAN, the best at each charge that the defect held. A relaxation stops, often at its first step in the second functional, once it is predicted to gain under 4 meV more in the first or 8 meV in the second, and that gain is counted. One that runs out of steps may have up to 50 meV left. The size correction (after Kumagai and Oba) uses a static permittivity of 20 to 23 by axis. Of three sites it is on the one that is lowest at a charge of 0, by 0.29 and 0.76 eV in PBEsol. Its other charges were started only there, and on another site its levels may differ.", "VASP then ran HSE06 on two of the defect's structures and on the perfect cell, with the atoms held. Those are the states that were stable in r²SCAN or might become so, and the hybrid hasn't tested any other charge. The valence-band top is the perfect cell's highest level, moved by r²SCAN's step from its k-point to the true top, and the gap of 1.6 eV is HSE06's by our DFT code. These values leave out spin–orbit coupling, which narrows the ground state's gap by 0.04 eV.", "As the Fermi level rises through the gap, the defect's charge seems to go from 0 to −2. (0/−2) isn't settled: at a charge of −1, its hole might trap itself in so polar a crystal, and no distortion that would trap it was calculated. Whatever that state's energy, the charges 0 and −2 cross 1.04 eV above the valence-band top and 0.54 eV below the conduction-band bottom. The charge of 0 may not be stable at all, since the state at a charge of −1 may lie lower. No positive state was found to be stable in the gap.", "Counting from the valence-band top, the study from r²SCAN's energies, in the same gap, has (0/−2) unsettled at 1.07 eV.", "At a charge of 0, its 2 nearest Bi (at first 2.09 to 2.33 Å away) move about 0.05 Å inwards, and its nearest Ag (at first 2.21 Å away) moves about 0.05 Å inwards. At a charge of −2, its 2 nearest Bi (at first 2.09 to 2.33 Å away) move about 0.1 Å inwards, and its nearest Ag (at first 2.21 Å away) moves about 0.05 Å inwards."]}, "run_times": {"this_property": ["Our DFT code, r²SCAN single point (24 atoms, 24 k-points): 17 s on 4 vCPUs (AMD EPYC).", "Our DFT code, HSE06 single point with band energies (24 atoms, 54 k-points, bands at 4 k-points): 5.7 min on 16 vCPUs (AMD EPYC).", "Our DFT code, r²SCAN single point with band energies (24 atoms, 75 k-points, bands at 4 k-points): 41 s on 4 vCPUs (AMD EPYC).", "Our DFT code, r²SCAN DFPT Γ-point phonons, permittivity and Born charges with their ground state (24 atoms, 72 k-points, further k-points of its own for the field's response): 3.7 min on 16 vCPUs (AMD EPYC).", "pydefect, finite-size charge corrections, 13 runs: 2 to 4 s each on 4 vCPUs, summing to 34 s.", "Its runs, timed or not, include those on the perfect crystal, and the semilocal search for the defect's structures."]}}